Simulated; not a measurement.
{"formula": "Cu2MnPaO6", "space_group": "P1", "property": "refractive index and optical absorption", "method": {"name": "r²SCAN+U by independent particles, moved to HSE06's gap, without excitons, local fields, phonons or spin–orbit coupling", "program": "dft", "known_error": "We have no test on magnets, and in our tests on 54 other crystals with direct gaps over 1.2 eV, it missed the refractive index measured below the gap by 3% on average."}, "notes": ["The onsets share the error of HSE06's gap. In our tests on 44 magnetic insulators of 3d metals, HSE06 missed the measured gap, mostly an edge of absorption, by 0.7 eV on average, and was usually too wide.", "The remaining notes are on the crystal's structure and ground state.", "Few compounds of Pa have been made, so a missing competing phase is likelier than usual.", "r²SCAN binds monovalent Cu in oxides too weakly against divalent Cu and the metal, by about 0.1 eV for each Cu atom in our test against measurement. So it makes Cu₂O unstable against CuO and Cu, though the real one is stable.", "r²SCAN+U can choose the wrong magnetic order, or give one to a crystal that really has none."], "caution": "Some of these results are doubtful; see the notes after them.", "values": {"refractive_index_at_long_wavelengths": 2.32, "electronic_permittivity": 5.4, "refractive_index_at_589_nm": 2.47, "refractive_index_at_589_nm_by_polarisation": {"at 46° from a": 2.31, "at 7° from b": 2.5, "at 38° from c": 2.61}, "birefringence_at_long_wavelengths": 0.251, "birefringence_at_589_nm": 0.294, "abbe_number": 9.2, "onset_of_direct_absorption_at_1_per_μm_eV": 3.06, "onset_above_band_gap_eV": 0.1, "onset_of_direct_absorption_at_10_per_μm_eV": 3.1, "direct_absorption_at_589_nm_per_μm": 0, "efficiency_of_an_ideal_solar_cell_0.5_μm_thick_by_direct_absorption_percent": 3.8}, "structure": {"cell": {"a": 5.216, "b": 5.232, "c": 5.559, "alpha": 61.87, "beta": 86.43, "gamma": 62.7}, "sites": [["Cu", "1a", 0, 0, 0], ["Cu", "1a", 0.4703, 0.0252, 0.4997], ["Mn", "1a", 0.1958, 0.6027, 0.5994], ["Pa", "1a", 0.6933, 0.6029, 0.1034], ["O", "1a", 0.0929, 0.5354, 0.3031], ["O", "1a", 0.2759, 0.7991, 0.7954], ["O", "1a", 0.4068, 0.7944, 0.3469], ["O", "1a", 0.5877, 0.096, 0.7836], ["O", "1a", 0.764, 0.1125, 0.2831], ["O", "1a", 0.961, 0.4427, 0.8311]], "relaxed_in": "r²SCAN+U (U = 1.7 eV on Mn)", "starting_structure": "a calculated one from the Alexandria database"}, "ground_state": {"method": "r²SCAN+U", "program": "dft", "energy_above_hull_meV_per_atom": 133, "magnetic_order": "antiferromagnetic"}, "notes_on_the_results": {"notes": ["Every transition is moved up by 2.05 eV, which makes the least direct gap 3.06 eV, as in HSE06. The band gap in HSE06 is 2.96 eV, and without phonons nothing is absorbed between the two.", "The transition across r²SCAN+U's least direct gap is weak: its Kane energy 2|p|²/m is 0.05 eV, as a mean over polarisations. No transition at that point up to 3.0 eV higher has a mean Kane energy of 1 eV. But absorption is strong just above that gap, so the transition across the least direct gap doesn't describe the edge.", "The polarisations' onsets lie close together: their spread, from where one reaches 1 per μm to where all do, is 0.02 eV.", "Up to 10 eV, the mean ε₂, smoothed by 0.1 eV, has peaks of 5.8 at 3.5 eV and 4.9 at 5.3 eV.", "Sunlight (AM1.5G) offers 2.1 mA/cm² above the band gap of 2.96 eV, of which a film 500 nm thick on a mirror, with no reflection at its front, absorbs 1.6 by direct transitions. With only the radiative loss of a perfect absorber with that gap, a film's efficiency would be 3.8%. That is as uncertain as the absorption near the edge.", "The shift exceeds the gap that it corrects, so the strength of the absorption near the edge is uncertain. Where that absorption is strong, the index is uncertain too, even at long wavelengths. In a magnet one shift for all transitions is crude, and those within an ion's own shell, which colour many such crystals, are missing. If p, d or f levels of Pa form a band edge, spin–orbit coupling mixes them, which can brighten a weak or forbidden transition, though not one that parity forbids. r²SCAN+U misplaces the f levels of Pa, so the transitions from or to them are unreliable.", "The remaining notes are on the crystal's structure and ground state.", "The crystal has moments on Cu, which has no U, and in our tests on such compounds the gap in r²SCAN+U was typically a third of HSE06's."]}, "run_times": {"this_property": ["HSE06 single point with band energies (20 atoms, 36 k-points, bands at 9 k-points, spin-polarised): 10 min on 16 vCPUs (Intel Xeon).", "r²SCAN+U single point with independent-particle optics, 2 runs (20 atoms, 160 k-points, spin-polarised): 3.4 min (1 k-point for the optics, 60 empty bands) and 46 min (88 empty bands, k·p interpolation between the k-points) on 16 vCPUs (Intel Xeon).", "Together these used 16 vCPU-hours."]}}